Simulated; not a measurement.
{"formula": "BiCu2NpO2S2", "space_group": "P4mm", "property": "band gap", "method": {"name": "HSE06, without phonons or spin–orbit coupling", "program": "dft", "known_error": "We have no test on such magnets, and in our tests on four magnetic dioxides of actinides HSE06 missed the measured gap by 0.3 eV on average."}, "notes": ["The least direct gap is taken within one spin.", "Spin–orbit coupling, which is left out, may narrow or close this gap.", "In our tests on 266 insulators with bismuth, it took 0.45 eV off the gap in the median, and up to 1.7.", "HSE06 with spin–orbit coupling isn't set up here for magnets.", "The remaining notes are on the crystal's structure and ground state.", "A partly filled 5f shell has several states in r²SCAN, and a calculation can end in one that is up to 0.1 eV per atom above the lowest, with another gap and another ranking of the magnetic orders.", "The ground state's moments on neptunium are the spins alone, without the orbital moments that spin–orbit coupling brings. The real moments on neptunium, and their order, may be quite different, or they may vanish.", "r²SCAN puts the filled 5f levels of neptunium too high and the empty ones too low, so the real gap may be much wider than r²SCAN's.", "r²SCAN can choose the wrong magnetic order, or give one to a crystal that really has none."], "caution": "The crystal's structure or ground state is in some doubt; see the notes after the results.", "values": {"band_gap_eV": 1.08, "gap_type": "indirect", "valence_top_at": "Γ", "conduction_bottom_at": "Z", "least_direct_gap_eV": 1.17, "least_direct_gap_at": "Z", "band_gap_with_spin_orbit_eV": null}, "structure": {"cell": {"a": 3.876, "c": 8.541}, "sites": [["Bi", "1a", 0, 0, 0], ["Cu", "2c", 0.5, 0, 0.3649], ["Np", "1b", 0.5, 0.5, 0.6992], ["O", "2c", 0.5, 0, 0.8601], ["S", "1a", 0, 0, 0.5389], ["S", "1b", 0.5, 0.5, 0.2098]], "relaxed_in": "r²SCAN", "starting_structure": "a calculated one from the Open Quantum Materials Database"}, "ground_state": {"method": "r²SCAN", "program": "dft", "energy_above_hull_meV_per_atom": null, "band_gap_eV": 0.16, "magnetic_order": "ferromagnetic", "kind_of_order_is_decided_in_this_method": false}, "notes_on_the_results": {"notes": ["Both edges belong to the majority spin.", "The ground state has less symmetry than the structure that is given, so an edge may lie at only some of the k-points that this structure makes equivalent.", "The remaining notes are on the crystal's structure and ground state.", "The magnetic order is undecided, since the lowest states are too close to rank with confidence.", "The gap depends on the order: in r²SCAN and on the same k-points, another state, with opposed spins and no net moment, has a gap that is 0.10 eV wider.", "An order of the f orbitals strains the crystal by up to 0.4% and shifts atoms by up to 0.03 Å, which is averaged out in the structure that is given.", "The f electrons can settle in several states here, and a plain start needn't reach the lowest. So after a first relaxation and search of the magnetic orders, the DFT code searched for it, on coarse settings and with no symmetry imposed. The r²SCAN structure and order were then found again, starting from that search's orbitals, which may have less symmetry than the structure that is given. A lower state may still exist, as in a larger cell. The crystal isn't compared with competing phases, since their orbitals weren't searched in that way. The ground state wasn't run with spin–orbit coupling, since such a run can't be started from chosen orbitals here."]}, "run_times": {"this_property": ["HSE06 single point with band energies, 3 runs (8 atoms, 60 k-points, bands at 7 k-points, spin-polarised): 2.7 to 6.0 min each on 16 vCPUs (Intel Xeon), summing to 12 min.", "PBEsol+U single point (8 atoms, 18 k-points, spin-polarised): 1.8 min on 4 vCPUs (Intel Xeon).", "PBEsol+U single point (8 atoms, 18 k-points, spin-polarised): 5 s on 16 vCPUs (Intel Xeon).", "PBEsol+U search for the lowest filling of the orbitals (8 atoms, 18 k-points, spin-polarised, light settings): 2.6 min on 4 vCPUs (Intel Xeon).", "Together these used 3.4 vCPU-hours."]}}